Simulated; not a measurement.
{"material": "amorphous La₀.₆Y₀.₄O₀.₉₁N₀.₃₉ on GaN", "family": "amorphous insulators on GaN and silicon carbide", "design": {"channel": "GaN", "host": "La", "guest": "Y", "share": 0.4, "nitrogen": 0.3}, "what": "one periodic stack of amorphous La₀.₆Y₀.₄O₀.₉₁N₀.₃₉ and GaN(0001), with two interfaces", "formula": "Ga120La26Y17H18N139O45", "method": "Quenched from the melt with the learned potential PET-MAD, and partly relaxed in r²SCAN with the channel's inner planes held. The barriers use this stack's line-up, HSE06 edges for the channel, and dielectric-dependent PBE0 edges for the vibrating glass. The channel is two mirrored halves, whose backs are capped with hydrogen and face each other across a gap.", "check_against_measurements": {"summary": "Barriers for holes were compared with 18 photoemission values from three groups, mostly of simple oxides on GaN. A change of insulator within one group's values was 0.63 eV off, against 1.03 eV for predicting no change, but among the metal oxides alone it was hardly better than predicting no change. Barriers for electrons failed the same check (1.6 eV off, no better than no change), and oxynitrides, the interface's own dipole and the other properties are unchecked.", "properties": {"barrier for holes": {"bar": "missed, with an error in a change of 0.63 eV, where 0.5 was allowed and predicting no change gives 1.03", "least_change_taken_as_resolved": "0.65 eV"}}, "failed": {"barrier for electrons": "an error in a change of 1.63 eV, against a bar of 0.50 and 1.60 for predicting no change"}}, "known_limit": "Against 12 measured cases on GaN and SiC, ten of this method's conduction edges were within about 0.8 eV, as often high as low. MgO's was about 3 eV too low, and that of an oxide of Al and Ti 1.5 eV too high. So a change in the barrier for electrons between insulators was no better than predicting none.", "caveats": ["By our own rule, a cell is partly crystallised if its cations' strongest Bragg peak is over half a perfect crystal's. Glassy ones have 0.15 to 0.4 of it, and some lie between.", "The hybrid's gaps of these glasses can miss those of real films by about 2 eV either way. Silica's is 9.9 eV against a measured 8.9 (Afanas'ev and Stesmans, 2000), and MgO's barriers on GaN are 2.3 eV for holes and 0.1 for electrons, against a measured 1.2 and 2.8 (Supardan and colleagues, 2019)."], "against_photoemission": "This very pair wasn't compared. In the check's La₂O₃ on GaN, the barrier for holes is 0.97 eV below one group's measured value. Nitrogen moves the valence edge, and this design may miss by another amount.", "quench_ps": 13.8, "partly_crystallised": false, "strongest_bragg_peak_of_the_cations": 0.264, "barriers_ev": {"electrons": 0.466, "holes": -0.524}, "r2scan_gap_at_one_k_point_ev": 1.191, "largest_force_left_ev_angstrom": 0.167, "structure_from_learned_potential": {"lattice_angstrom": [[9.567, 5.524, 0.0], [-9.567, 5.524, 0.0], [0.0, 0.0, 49.111]], "sites_fractional": [["Ga", 0.0098, 0.4999, 0.5739], ["Ga", 0.1638, 0.8274, 0.5721], ["Ga", 0.0084, 0.0153, 0.574], ["Ga", 0.1682, 0.3321, 0.5625], ["Ga", 0.3388, 0.6738, 0.575], ["Ga", 0.3426, 0.1705, 0.572], ["Ga", 0.4978, 0.4996, 0.5728], ["Ga", 0.6752, 0.8367, 0.5719], ["Ga", 0.5025, 0.0001, 0.5648], ["Ga", 0.676, 0.342, 0.5736], ["Ga", 0.8369, 0.668, 0.5651], ["Ga", 0.8311, 0.1643, 0.5725], ["N", 0.1705, 0.666, 0.5586], ["N", 0.3321, 0.997, 0.5588], ["N", 0.1772, 0.169, 0.5566], ["N", 0.335, 0.505, 0.5584], ["N", 0.5073, 0.8351, 0.558], ["N", 0.5066, 0.3383, 0.5587], ["N", 0.6664, 0.6646, 0.5585], ["N", 0.8383, 0.0034, 0.5582], ["N", 0.6679, 0.1711, 0.5583], ["N", 0.846, 0.505, 0.5581], ["N", 0.0023, 0.8414, 0.5592], ["N", 0.9979, 0.3304, 0.558], ["Ga", 0.167, 0.6659, 0.5192], ["Ga", 0.3317, 0.9996, 0.5181], ["Ga", 0.1676, 0.1645, 0.5172], ["Ga", 0.336, 0.5033, 0.518], ["Ga", 0.5006, 0.8318, 0.5181], ["Ga", 0.5011, 0.3342, 0.5191], ["Ga", 0.6653, 0.6662, 0.5181], ["Ga", 0.8343, 0.0006, 0.5189], ["Ga", 0.6683, 0.1688, 0.5181], ["Ga", 0.835, 0.4991, 0.5181], ["Ga", 0.0018, 0.8362, 0.5185], ["Ga", 0.9974, 0.3332, 0.5178], ["N", 0.0, 0.5, 0.5054], ["N", 0.1667, 0.8333, 0.5054], ["N", 0.0, 0.0, 0.5054], ["N", 0.1667, 0.3333, 0.5054], ["N", 0.3333, 0.6667, 0.5054], ["N", 0.3333, 0.1667, 0.5054], ["N", 0.5, 0.5, 0.5054], ["N", 0.6667, 0.8333, 0.5054], ["N", 0.5, 0.0, 0.5054], ["N", 0.6667, 0.3333, 0.5054], ["N", 0.8333, 0.6667, 0.5054], ["N", 0.8333, 0.1667, 0.5054], ["Ga", 0.0, 0.5, 0.4655], ["Ga", 0.1667, 0.8333, 0.4655], ["Ga", 0.0, 0.0, 0.4655], ["Ga", 0.1667, 0.3333, 0.4655], ["Ga", 0.3333, 0.6667, 0.4655], ["Ga", 0.3333, 0.1667, 0.4655], ["Ga", 0.5, 0.5, 0.4655], ["Ga", 0.6667, 0.8333, 0.4655], ["Ga", 0.5, 0.0, 0.4655], ["Ga", 0.6667, 0.3333, 0.4655], ["Ga", 0.8333, 0.6667, 0.4655], ["Ga", 0.8333, 0.1667, 0.4655], ["N", 0.1667, 0.6667, 0.4525], ["N", 0.3333, 1.0, 0.4525], ["N", 0.1667, 0.1667, 0.4525], ["N", 0.3333, 0.5, 0.4525], ["N", 0.5, 0.8333, 0.4525], ["N", 0.5, 0.3333, 0.4525], ["N", 0.6667, 0.6667, 0.4525], ["N", 0.8333, 1.0, 0.4525], ["N", 0.6667, 0.1667, 0.4525], ["N", 0.8333, 0.5, 0.4525], ["N", 0.0, 0.8333, 0.4525], ["N", 1.0, 0.3333, 0.4525], ["Ga", 0.1667, 0.6667, 0.4127], ["Ga", 0.3333, 1.0, 0.4127], ["Ga", 0.1667, 0.1667, 0.4127], ["Ga", 0.3333, 0.5, 0.4127], ["Ga", 0.5, 0.8333, 0.4127], ["Ga", 0.5, 0.3333, 0.4127], ["Ga", 0.6667, 0.6667, 0.4127], ["Ga", 0.8333, 1.0, 0.4127], ["Ga", 0.6667, 0.1667, 0.4127], ["Ga", 0.8333, 0.5, 0.4127], ["Ga", 0.0, 0.8333, 0.4127], ["Ga", 1.0, 0.3333, 0.4127], ["N", 0.0, 0.5, 0.3996], ["N", 0.1667, 0.8333, 0.3996], ["N", 0.0, 0.0, 0.3996], ["N", 0.1667, 0.3333, 0.3996], ["N", 0.3333, 0.6667, 0.3996], ["N", 0.3333, 0.1667, 0.3996], ["N", 0.5, 0.5, 0.3996], ["N", 0.6667, 0.8333, 0.3996], ["N", 0.5, 0.0, 0.3996], ["N", 0.6667, 0.3333, 0.3996], ["N", 0.8333, 0.6667, 0.3996], ["N", 0.8333, 0.1667, 0.3996], ["Ga", 0.0, 0.5, 0.3598], ["Ga", 0.1667, 0.8333, 0.3598], ["Ga", 0.0, 0.0, 0.3598], ["Ga", 0.1667, 0.3333, 0.3598], ["Ga", 0.3333, 0.6667, 0.3598], ["Ga", 0.3333, 0.1667, 0.3598], ["Ga", 0.5, 0.5, 0.3598], ["Ga", 0.6667, 0.8333, 0.3598], ["Ga", 0.5, 0.0, 0.3598], ["Ga", 0.6667, 0.3333, 0.3598], ["Ga", 0.8333, 0.6667, 0.3598], ["Ga", 0.8333, 0.1667, 0.3598], ["N", 0.1667, 0.6667, 0.3467], ["N", 0.3333, 1.0, 0.3467], ["N", 0.1667, 0.1667, 0.3467], ["N", 0.3333, 0.5, 0.3467], ["N", 0.5, 0.8333, 0.3467], ["N", 0.5, 0.3333, 0.3467], ["N", 0.6667, 0.6667, 0.3467], ["N", 0.8333, 1.0, 0.3467], ["N", 0.6667, 0.1667, 0.3467], ["N", 0.8333, 0.5, 0.3467], ["N", 0.0, 0.8333, 0.3467], ["N", 1.0, 0.3333, 0.3467], ["H", 0.3333, 1.0, 0.326], ["H", 0.1667, 0.1667, 0.326], ["H", 0.3333, 0.5, 0.326], ["H", 0.5, 0.8333, 0.326], ["H", 0.6667, 0.6667, 0.326], ["H", 0.6667, 0.1667, 0.326], ["H", 0.8333, 0.5, 0.326], ["H", 0.0, 0.8333, 0.326], ["H", 1.0, 0.3333, 0.326], ["Ga", 0.0173, 0.506, 0.0001], ["Ga", 0.1887, 0.8399, 0.0011], ["Ga", 0.9961, 0.9919, 0.9994], ["Ga", 0.1799, 0.3297, 0.9983], ["Ga", 0.3363, 0.6906, 0.0006], ["Ga", 0.3229, 0.1834, 0.0005], ["Ga", 0.5138, 0.5144, 0.9977], ["Ga", 0.6675, 0.8478, 0.0023], ["Ga", 0.4817, 0.9858, 0.0017], ["Ga", 0.659, 0.3204, 0.0003], ["Ga", 0.8455, 0.6613, 0.0001], ["Ga", 0.8464, 0.175, 0.9936], ["N", 0.1672, 0.6686, 0.0163], ["N", 0.3355, 0.0212, 0.0139], ["N", 0.1547, 0.1598, 0.0153], ["N", 0.3405, 0.5132, 0.0094], ["N", 0.5034, 0.836, 0.0167], ["N", 0.5015, 0.3418, 0.012], ["N", 0.6814, 0.6788, 0.0116], ["N", 0.8392, 0.0093, 0.0124], ["N", 0.6652, 0.155, 0.0106], ["N", 0.8347, 0.489, 0.0118], ["N", 0.0107, 0.8313, 0.0118], ["N", 0.0106, 0.3347, 0.0108], ["Ga", 0.1663, 0.6663, 0.0546], ["Ga", 0.3334, 0.003, 0.0535], ["Ga", 0.1649, 0.1655, 0.0539], ["Ga", 0.3341, 0.5021, 0.0516], ["Ga", 0.5003, 0.8332, 0.0549], ["Ga", 0.5001, 0.3343, 0.0526], ["Ga", 0.6686, 0.6684, 0.0523], ["Ga", 0.8352, 0.0029, 0.0523], ["Ga", 0.6676, 0.164, 0.0517], ["Ga", 0.8339, 0.4984, 0.0525], ["Ga", 0.0018, 0.8337, 0.0524], ["Ga", 0.0009, 0.3322, 0.0516], ["N", 0.0, 0.5, 0.0659], ["N", 0.1667, 0.8333, 0.0659], ["N", 0.0, 0.0, 0.0659], ["N", 0.1667, 0.3333, 0.0659], ["N", 0.3333, 0.6667, 0.0659], ["N", 0.3333, 0.1667, 0.0659], ["N", 0.5, 0.5, 0.0659], ["N", 0.6667, 0.8333, 0.0659], ["N", 0.5, 0.0, 0.0659], ["N", 0.6667, 0.3333, 0.0659], ["N", 0.8333, 0.6667, 0.0659], ["N", 0.8333, 0.1667, 0.0659], ["Ga", 0.0, 0.5, 0.1058], ["Ga", 0.1667, 0.8333, 0.1058], ["Ga", 0.0, 0.0, 0.1058], ["Ga", 0.1667, 0.3333, 0.1058], ["Ga", 0.3333, 0.6667, 0.1058], ["Ga", 0.3333, 0.1667, 0.1058], ["Ga", 0.5, 0.5, 0.1058], ["Ga", 0.6667, 0.8333, 0.1058], ["Ga", 0.5, 0.0, 0.1058], ["Ga", 0.6667, 0.3333, 0.1058], ["Ga", 0.8333, 0.6667, 0.1058], ["Ga", 0.8333, 0.1667, 0.1058], ["N", 0.1667, 0.6667, 0.1188], ["N", 0.3333, 1.0, 0.1188], ["N", 0.1667, 0.1667, 0.1188], ["N", 0.3333, 0.5, 0.1188], ["N", 0.5, 0.8333, 0.1188], ["N", 0.5, 0.3333, 0.1188], ["N", 0.6667, 0.6667, 0.1188], ["N", 0.8333, 1.0, 0.1188], ["N", 0.6667, 0.1667, 0.1188], ["N", 0.8333, 0.5, 0.1188], ["N", 0.0, 0.8333, 0.1188], ["N", 1.0, 0.3333, 0.1188], ["Ga", 0.1667, 0.6667, 0.1587], ["Ga", 0.3333, 1.0, 0.1587], ["Ga", 0.1667, 0.1667, 0.1587], ["Ga", 0.3333, 0.5, 0.1587], ["Ga", 0.5, 0.8333, 0.1587], ["Ga", 0.5, 0.3333, 0.1587], ["Ga", 0.6667, 0.6667, 0.1587], ["Ga", 0.8333, 1.0, 0.1587], ["Ga", 0.6667, 0.1667, 0.1587], ["Ga", 0.8333, 0.5, 0.1587], ["Ga", 0.0, 0.8333, 0.1587], ["Ga", 1.0, 0.3333, 0.1587], ["N", 0.0, 0.5, 0.1717], ["N", 0.1667, 0.8333, 0.1717], ["N", 0.0, 0.0, 0.1717], ["N", 0.1667, 0.3333, 0.1717], ["N", 0.3333, 0.6667, 0.1717], ["N", 0.3333, 0.1667, 0.1717], ["N", 0.5, 0.5, 0.1717], ["N", 0.6667, 0.8333, 0.1717], ["N", 0.5, 0.0, 0.1717], ["N", 0.6667, 0.3333, 0.1717], ["N", 0.8333, 0.6667, 0.1717], ["N", 0.8333, 0.1667, 0.1717], ["Ga", 0.0, 0.5, 0.2115], ["Ga", 0.1667, 0.8333, 0.2115], ["Ga", 0.0, 0.0, 0.2115], ["Ga", 0.1667, 0.3333, 0.2115], ["Ga", 0.3333, 0.6667, 0.2115], ["Ga", 0.3333, 0.1667, 0.2115], ["Ga", 0.5, 0.5, 0.2115], ["Ga", 0.6667, 0.8333, 0.2115], ["Ga", 0.5, 0.0, 0.2115], ["Ga", 0.6667, 0.3333, 0.2115], ["Ga", 0.8333, 0.6667, 0.2115], ["Ga", 0.8333, 0.1667, 0.2115], ["N", 0.1667, 0.6667, 0.2246], ["N", 0.3333, 1.0, 0.2246], ["N", 0.1667, 0.1667, 0.2246], ["N", 0.3333, 0.5, 0.2246], ["N", 0.5, 0.8333, 0.2246], ["N", 0.5, 0.3333, 0.2246], ["N", 0.6667, 0.6667, 0.2246], ["N", 0.8333, 1.0, 0.2246], ["N", 0.6667, 0.1667, 0.2246], ["N", 0.8333, 0.5, 0.2246], ["N", 0.0, 0.8333, 0.2246], ["N", 1.0, 0.3333, 0.2246], ["H", 0.3333, 1.0, 0.2453], ["H", 0.1667, 0.1667, 0.2453], ["H", 0.3333, 0.5, 0.2453], ["H", 0.5, 0.8333, 0.2453], ["H", 0.6667, 0.6667, 0.2453], ["H", 0.6667, 0.1667, 0.2453], ["H", 0.8333, 0.5, 0.2453], ["H", 0.0, 0.8333, 0.2453], ["H", 1.0, 0.3333, 0.2453], ["O", 0.9612, 0.9586, 0.9618], ["Y", 0.5289, 0.6971, 0.635], ["O", 0.6427, 0.8673, 0.9648], ["N", 0.9502, 0.777, 0.8632], ["O", 0.271, 0.5242, 0.6633], ["O", 0.3288, 0.0361, 0.9214], ["Y", 0.0531, 0.6269, 0.8629], ["La", 0.8544, 0.3348, 0.8135], ["La", 0.0273, 0.5905, 0.7644], ["O", 0.0437, 0.4749, 0.6105], ["La", 0.6045, 0.2167, 0.8703], ["Y", 0.3628, 0.0399, 0.7488], ["La", 0.8861, 0.1744, 0.753], ["O", 0.6398, 0.2863, 0.9627], ["O", 0.2601, 0.8689, 0.6639], ["N", 0.0657, 0.1013, 0.8935], ["O", 0.5571, 0.3991, 0.7212], ["N", 0.9742, 0.2332, 0.6617], ["O", 0.5517, 0.6778, 0.719], ["O", 0.6186, 0.5868, 0.666], ["O", 0.2503, 0.8247, 0.8723], ["La", 0.6589, 0.6004, 0.7552], ["O", 0.6993, 0.0916, 0.8958], ["Y", 0.4158, 0.0615, 0.6846], ["N", 0.8637, 0.1976, 0.9528], ["O", 0.1524, 0.3686, 0.9142], ["N", 0.2448, 0.0384, 0.7123], ["Y", 0.7544, 0.7659, 0.9501], ["La", 0.8474, 0.9247, 0.8752], ["Y", 0.5284, 0.3278, 0.8065], ["La", 0.7616, 0.4436, 0.7006], ["N", 0.857, 0.3693, 0.858], ["Y", 0.8533, 0.3381, 0.6358], ["N", 0.0522, 0.627, 0.8125], ["O", 0.0573, 0.1199, 0.7527], ["O", 0.6434, 0.2332, 0.669], ["N", 0.2601, 0.2735, 0.9657], ["La", 0.4501, 0.2739, 0.9377], ["Y", 0.1872, 0.9832, 0.8862], ["La", 0.8166, 0.6594, 0.8234], ["La", 0.0356, 0.921, 0.769], ["N", 0.7136, 0.3802, 0.61], ["N", 0.0485, 0.0845, 0.6098], ["O", 0.1849, 0.6244, 0.72], ["N", 0.5074, 0.9925, 0.7173], ["O", 0.3351, 0.1327, 0.8578], ["O", 0.0611, 0.5494, 0.9633], ["Y", 0.7596, 0.7887, 0.6925], ["Y", 0.0816, 0.4337, 0.6932], ["O", 0.8679, 0.3155, 0.7179], ["O", 0.4692, 0.4628, 0.7844], ["La", 0.4237, 0.7476, 0.8709], ["O", 0.8516, 0.6423, 0.9617], ["O", 0.6704, 0.8971, 0.6651], ["O", 0.0896, 0.4065, 0.7798], ["La", 0.3491, 0.5243, 0.9388], ["Y", 0.8479, 0.4589, 0.9457], ["La", 0.6316, 0.8652, 0.8026], ["La", 0.9317, 0.3135, 0.8981], ["O", 0.2881, 0.243, 0.6621], ["O", 0.2051, 0.3523, 0.7184], ["O", 0.4318, 0.7208, 0.7743], ["O", 0.782, 0.1047, 0.793], ["Y", 0.4103, 0.759, 0.7324], ["N", 0.4396, 0.4374, 0.9035], ["Y", 0.7185, 0.0825, 0.6916], ["La", 0.1761, 0.3325, 0.6314], ["O", 0.3605, 0.1686, 0.6091], ["O", 0.7459, 0.4519, 0.788], ["N", 0.8646, 0.6806, 0.7212], ["N", 0.2434, 0.5421, 0.8526], ["O", 0.6142, 0.4469, 0.8451], ["La", 0.1673, 0.9948, 0.6344], ["O", 0.7007, 0.8324, 0.6085], ["O", 0.8136, 0.1595, 0.6094], ["O", 0.5505, 0.545, 0.9602], ["La", 0.6318, 0.0449, 0.9413], ["N", 0.8068, 0.7879, 0.7859], ["Y", 0.0547, 0.158, 0.9393], ["La", 0.5372, 0.3569, 0.6348], ["O", 0.4724, 0.4974, 0.6101], ["O", 0.9624, 0.9231, 0.6677], ["La", 0.327, 0.9804, 0.8231], ["O", 0.9778, 0.531, 0.6694], ["La", 0.4191, 0.4566, 0.6944], ["Y", 0.1863, 0.6728, 0.6363], ["O", 0.995, 0.5524, 0.9081], ["O", 0.3657, 0.7211, 0.9176], ["La", 0.6718, 0.5525, 0.8879], ["O", 0.8341, 0.0081, 0.7153], ["N", 0.3383, 0.8422, 0.9747], ["O", 0.5721, 0.1651, 0.8241], ["O", 0.4169, 0.8284, 0.8255], ["La", 0.2555, 0.3268, 0.7661], ["La", 0.1989, 0.7567, 0.9338], ["La", 0.1052, 0.7807, 0.7042], ["O", 0.6652, 0.786, 0.8437], ["La", 0.086, 0.1165, 0.6988], ["O", 0.135, 0.8038, 0.6089], ["La", 0.2571, 0.332, 0.8738], ["Y", 0.2527, 0.6122, 0.81], ["N", 0.3166, 0.1345, 0.7868], ["Y", 0.8527, 0.0154, 0.6345], ["N", 0.181, 0.8261, 0.756], ["O", 0.6788, 0.3683, 0.91], ["O", 0.7176, 0.7667, 0.9079], ["N", 0.3612, 0.6999, 0.6118]]}, "structure_after_r2scan": {"lattice_angstrom": [[9.567, 5.524, 0.0], [-9.567, 5.524, 0.0], [0.0, 0.0, 49.111]], "sites_fractional": [["Ga", 0.0045, 0.4988, 0.5738], ["Ga", 0.1591, 0.8266, 0.5722], ["Ga", 0.0017, 0.0141, 0.5741], ["Ga", 0.1665, 0.3317, 0.5627], ["Ga", 0.3346, 0.6736, 0.5747], ["Ga", 0.3377, 0.1674, 0.5725], ["Ga", 0.4946, 0.4989, 0.5727], ["Ga", 0.671, 0.8352, 0.5716], ["Ga", 0.4991, 0.9986, 0.5659], ["Ga", 0.6695, 0.3407, 0.5743], ["Ga", 0.8339, 0.6662, 0.5664], ["Ga", 0.8268, 0.1643, 0.5731], ["N", 0.1656, 0.6649, 0.5586], ["N", 0.329, 0.9953, 0.5588], ["N", 0.1732, 0.1675, 0.557], ["N", 0.332, 0.5047, 0.5581], ["N", 0.504, 0.8342, 0.5579], ["N", 0.5006, 0.3359, 0.5588], ["N", 0.6642, 0.6636, 0.5586], ["N", 0.8331, 0.0033, 0.5582], ["N", 0.6639, 0.1704, 0.5585], ["N", 0.8411, 0.5026, 0.5583], ["N", 0.9976, 0.8403, 0.5589], ["N", 0.996, 0.3298, 0.5584], ["Ga", 0.1665, 0.666, 0.5193], ["Ga", 0.3315, 0.9993, 0.5184], ["Ga", 0.1675, 0.1644, 0.5176], ["Ga", 0.3355, 0.5032, 0.5182], ["Ga", 0.5004, 0.8322, 0.5182], ["Ga", 0.5003, 0.3337, 0.5194], ["Ga", 0.6653, 0.6661, 0.5183], ["Ga", 0.8337, 0.0007, 0.519], ["Ga", 0.6674, 0.1686, 0.5186], ["Ga", 0.8345, 0.4991, 0.5185], ["Ga", 0.0007, 0.8357, 0.5187], ["Ga", 0.997, 0.333, 0.5181], ["N", 0.0, 0.5, 0.5054], ["N", 0.1667, 0.8333, 0.5054], ["N", 0.0, 0.0, 0.5054], ["N", 0.1667, 0.3333, 0.5054], ["N", 0.3333, 0.6667, 0.5054], ["N", 0.3333, 0.1667, 0.5054], ["N", 0.5, 0.5, 0.5054], ["N", 0.6667, 0.8333, 0.5054], ["N", 0.5, 0.0, 0.5054], ["N", 0.6667, 0.3333, 0.5054], ["N", 0.8333, 0.6667, 0.5054], ["N", 0.8333, 0.1667, 0.5054], ["Ga", 0.0, 0.5, 0.4655], ["Ga", 0.1667, 0.8333, 0.4655], ["Ga", 0.0, 0.0, 0.4655], ["Ga", 0.1667, 0.3333, 0.4655], ["Ga", 0.3333, 0.6667, 0.4655], ["Ga", 0.3333, 0.1667, 0.4655], ["Ga", 0.5, 0.5, 0.4655], ["Ga", 0.6667, 0.8333, 0.4655], ["Ga", 0.5, 0.0, 0.4655], ["Ga", 0.6667, 0.3333, 0.4655], ["Ga", 0.8333, 0.6667, 0.4655], ["Ga", 0.8333, 0.1667, 0.4655], ["N", 0.1667, 0.6667, 0.4525], ["N", 0.3333, 1.0, 0.4525], ["N", 0.1667, 0.1667, 0.4525], ["N", 0.3333, 0.5, 0.4525], ["N", 0.5, 0.8333, 0.4525], ["N", 0.5, 0.3333, 0.4525], ["N", 0.6667, 0.6667, 0.4525], ["N", 0.8333, 1.0, 0.4525], ["N", 0.6667, 0.1667, 0.4525], ["N", 0.8333, 0.5, 0.4525], ["N", 0.0, 0.8333, 0.4525], ["N", 1.0, 0.3333, 0.4525], ["Ga", 0.1667, 0.6667, 0.4127], ["Ga", 0.3333, 1.0, 0.4127], ["Ga", 0.1667, 0.1667, 0.4127], ["Ga", 0.3333, 0.5, 0.4127], ["Ga", 0.5, 0.8333, 0.4127], ["Ga", 0.5, 0.3333, 0.4127], ["Ga", 0.6667, 0.6667, 0.4127], ["Ga", 0.8333, 1.0, 0.4127], ["Ga", 0.6667, 0.1667, 0.4127], ["Ga", 0.8333, 0.5, 0.4127], ["Ga", 0.0, 0.8333, 0.4127], ["Ga", 1.0, 0.3333, 0.4127], ["N", 0.0, 0.5, 0.3996], ["N", 0.1667, 0.8333, 0.3996], ["N", 0.0, 0.0, 0.3996], ["N", 0.1667, 0.3333, 0.3996], ["N", 0.3333, 0.6667, 0.3996], ["N", 0.3333, 0.1667, 0.3996], ["N", 0.5, 0.5, 0.3996], ["N", 0.6667, 0.8333, 0.3996], ["N", 0.5, 0.0, 0.3996], ["N", 0.6667, 0.3333, 0.3996], ["N", 0.8333, 0.6667, 0.3996], ["N", 0.8333, 0.1667, 0.3996], ["Ga", 0.0, 0.5, 0.3598], ["Ga", 0.1667, 0.8333, 0.3598], ["Ga", 0.0, 0.0, 0.3598], ["Ga", 0.1667, 0.3333, 0.3598], ["Ga", 0.3333, 0.6667, 0.3598], ["Ga", 0.3333, 0.1667, 0.3598], ["Ga", 0.5, 0.5, 0.3598], ["Ga", 0.6667, 0.8333, 0.3598], ["Ga", 0.5, 0.0, 0.3598], ["Ga", 0.6667, 0.3333, 0.3598], ["Ga", 0.8333, 0.6667, 0.3598], ["Ga", 0.8333, 0.1667, 0.3598], ["N", 0.1667, 0.6667, 0.3467], ["N", 0.3333, 1.0, 0.3467], ["N", 0.1667, 0.1667, 0.3467], ["N", 0.3333, 0.5, 0.3467], ["N", 0.5, 0.8333, 0.3467], ["N", 0.5, 0.3333, 0.3467], ["N", 0.6667, 0.6667, 0.3467], ["N", 0.8333, 1.0, 0.3467], ["N", 0.6667, 0.1667, 0.3467], ["N", 0.8333, 0.5, 0.3467], ["N", 0.0, 0.8333, 0.3467], ["N", 1.0, 0.3333, 0.3467], ["H", 0.3333, 1.0, 0.326], ["H", 0.1667, 0.1667, 0.326], ["H", 0.3333, 0.5, 0.326], ["H", 0.5, 0.8333, 0.326], ["H", 0.6667, 0.6667, 0.326], ["H", 0.6667, 0.1667, 0.326], ["H", 0.8333, 0.5, 0.326], ["H", 0.0, 0.8333, 0.326], ["H", 1.0, 0.3333, 0.326], ["Ga", 0.0148, 0.5013, 0.0005], ["Ga", 0.1859, 0.8372, 0.0002], ["Ga", 0.9916, 0.9877, 0.9997], ["Ga", 0.1746, 0.3237, 0.9982], ["Ga", 0.3336, 0.6883, 0.9998], ["Ga", 0.3179, 0.1803, 0.0003], ["Ga", 0.5101, 0.51, 0.9984], ["Ga", 0.6638, 0.8429, 0.0022], ["Ga", 0.4791, 0.9845, 0.0012], ["Ga", 0.6542, 0.3177, 0.0018], ["Ga", 0.8437, 0.6559, 0.0001], ["Ga", 0.8367, 0.1677, 0.9928], ["N", 0.1653, 0.6665, 0.0159], ["N", 0.332, 0.0178, 0.0136], ["N", 0.1502, 0.1554, 0.0158], ["N", 0.3365, 0.5092, 0.0095], ["N", 0.4999, 0.8335, 0.0163], ["N", 0.4961, 0.3382, 0.013], ["N", 0.6797, 0.6754, 0.0118], ["N", 0.8345, 0.005, 0.0124], ["N", 0.6616, 0.1522, 0.0115], ["N", 0.833, 0.4852, 0.0125], ["N", 0.0079, 0.8275, 0.0118], ["N", 0.0055, 0.3286, 0.0106], ["Ga", 0.1663, 0.6664, 0.0542], ["Ga", 0.333, 0.0029, 0.0531], ["Ga", 0.1645, 0.1651, 0.054], ["Ga", 0.3334, 0.5018, 0.0513], ["Ga", 0.4999, 0.833, 0.0545], ["Ga", 0.499, 0.3338, 0.0528], ["Ga", 0.6687, 0.6681, 0.0522], ["Ga", 0.8345, 0.0027, 0.052], ["Ga", 0.6671, 0.1631, 0.0517], ["Ga", 0.8338, 0.498, 0.0526], ["Ga", 0.0018, 0.8332, 0.0521], ["Ga", 0.0002, 0.3309, 0.0512], ["N", 0.0, 0.5, 0.0659], ["N", 0.1667, 0.8333, 0.0659], ["N", 0.0, 0.0, 0.0659], ["N", 0.1667, 0.3333, 0.0659], ["N", 0.3333, 0.6667, 0.0659], ["N", 0.3333, 0.1667, 0.0659], ["N", 0.5, 0.5, 0.0659], ["N", 0.6667, 0.8333, 0.0659], ["N", 0.5, 0.0, 0.0659], ["N", 0.6667, 0.3333, 0.0659], ["N", 0.8333, 0.6667, 0.0659], ["N", 0.8333, 0.1667, 0.0659], ["Ga", 0.0, 0.5, 0.1058], ["Ga", 0.1667, 0.8333, 0.1058], ["Ga", 0.0, 0.0, 0.1058], ["Ga", 0.1667, 0.3333, 0.1058], ["Ga", 0.3333, 0.6667, 0.1058], ["Ga", 0.3333, 0.1667, 0.1058], ["Ga", 0.5, 0.5, 0.1058], ["Ga", 0.6667, 0.8333, 0.1058], ["Ga", 0.5, 0.0, 0.1058], ["Ga", 0.6667, 0.3333, 0.1058], ["Ga", 0.8333, 0.6667, 0.1058], ["Ga", 0.8333, 0.1667, 0.1058], ["N", 0.1667, 0.6667, 0.1188], ["N", 0.3333, 1.0, 0.1188], ["N", 0.1667, 0.1667, 0.1188], ["N", 0.3333, 0.5, 0.1188], ["N", 0.5, 0.8333, 0.1188], ["N", 0.5, 0.3333, 0.1188], ["N", 0.6667, 0.6667, 0.1188], ["N", 0.8333, 1.0, 0.1188], ["N", 0.6667, 0.1667, 0.1188], ["N", 0.8333, 0.5, 0.1188], ["N", 0.0, 0.8333, 0.1188], ["N", 1.0, 0.3333, 0.1188], ["Ga", 0.1667, 0.6667, 0.1587], ["Ga", 0.3333, 1.0, 0.1587], ["Ga", 0.1667, 0.1667, 0.1587], ["Ga", 0.3333, 0.5, 0.1587], ["Ga", 0.5, 0.8333, 0.1587], ["Ga", 0.5, 0.3333, 0.1587], ["Ga", 0.6667, 0.6667, 0.1587], ["Ga", 0.8333, 1.0, 0.1587], ["Ga", 0.6667, 0.1667, 0.1587], ["Ga", 0.8333, 0.5, 0.1587], ["Ga", 0.0, 0.8333, 0.1587], ["Ga", 1.0, 0.3333, 0.1587], ["N", 0.0, 0.5, 0.1717], ["N", 0.1667, 0.8333, 0.1717], ["N", 0.0, 0.0, 0.1717], ["N", 0.1667, 0.3333, 0.1717], ["N", 0.3333, 0.6667, 0.1717], ["N", 0.3333, 0.1667, 0.1717], ["N", 0.5, 0.5, 0.1717], ["N", 0.6667, 0.8333, 0.1717], ["N", 0.5, 0.0, 0.1717], ["N", 0.6667, 0.3333, 0.1717], ["N", 0.8333, 0.6667, 0.1717], ["N", 0.8333, 0.1667, 0.1717], ["Ga", 0.0, 0.5, 0.2115], ["Ga", 0.1667, 0.8333, 0.2115], ["Ga", 0.0, 0.0, 0.2115], ["Ga", 0.1667, 0.3333, 0.2115], ["Ga", 0.3333, 0.6667, 0.2115], ["Ga", 0.3333, 0.1667, 0.2115], ["Ga", 0.5, 0.5, 0.2115], ["Ga", 0.6667, 0.8333, 0.2115], ["Ga", 0.5, 0.0, 0.2115], ["Ga", 0.6667, 0.3333, 0.2115], ["Ga", 0.8333, 0.6667, 0.2115], ["Ga", 0.8333, 0.1667, 0.2115], ["N", 0.1667, 0.6667, 0.2246], ["N", 0.3333, 1.0, 0.2246], ["N", 0.1667, 0.1667, 0.2246], ["N", 0.3333, 0.5, 0.2246], ["N", 0.5, 0.8333, 0.2246], ["N", 0.5, 0.3333, 0.2246], ["N", 0.6667, 0.6667, 0.2246], ["N", 0.8333, 1.0, 0.2246], ["N", 0.6667, 0.1667, 0.2246], ["N", 0.8333, 0.5, 0.2246], ["N", 0.0, 0.8333, 0.2246], ["N", 1.0, 0.3333, 0.2246], ["H", 0.3333, 1.0, 0.2453], ["H", 0.1667, 0.1667, 0.2453], ["H", 0.3333, 0.5, 0.2453], ["H", 0.5, 0.8333, 0.2453], ["H", 0.6667, 0.6667, 0.2453], ["H", 0.6667, 0.1667, 0.2453], ["H", 0.8333, 0.5, 0.2453], ["H", 0.0, 0.8333, 0.2453], ["H", 1.0, 0.3333, 0.2453], ["O", 0.9527, 0.95, 0.9626], ["Y", 0.5159, 0.6966, 0.6343], ["O", 0.636, 0.8543, 0.9648], ["N", 0.9038, 0.7338, 0.8618], ["O", 0.2348, 0.5189, 0.6627], ["O", 0.3544, 0.0326, 0.9149], ["Y", 0.0175, 0.6044, 0.8615], ["La", 0.8288, 0.3331, 0.8131], ["La", 0.0315, 0.5913, 0.7669], ["O", 0.0239, 0.4731, 0.6108], ["La", 0.5691, 0.1759, 0.869], ["Y", 0.3362, 0.0345, 0.7462], ["La", 0.8953, 0.1892, 0.7534], ["O", 0.6304, 0.2834, 0.965], ["O", 0.2367, 0.8561, 0.6624], ["N", 0.0549, 0.0683, 0.8957], ["O", 0.5046, 0.3967, 0.7256], ["N", 0.9418, 0.2268, 0.6629], ["O", 0.5152, 0.6793, 0.7162], ["O", 0.5887, 0.5802, 0.6665], ["O", 0.209, 0.7749, 0.8796], ["La", 0.5913, 0.6085, 0.7585], ["O", 0.6815, 0.0526, 0.8935], ["Y", 0.3905, 0.0475, 0.6828], ["N", 0.8458, 0.1858, 0.9525], ["O", 0.1382, 0.35, 0.9132], ["N", 0.2107, 0.0124, 0.7091], ["Y", 0.7482, 0.75, 0.9507], ["La", 0.8309, 0.9035, 0.8772], ["Y", 0.497, 0.3076, 0.8088], ["La", 0.7157, 0.4337, 0.7064], ["N", 0.8299, 0.3483, 0.8581], ["Y", 0.8297, 0.3424, 0.6369], ["N", 0.0505, 0.5911, 0.8137], ["O", 0.0412, 0.0992, 0.7517], ["O", 0.6187, 0.2412, 0.6705], ["N", 0.2531, 0.2599, 0.9663], ["La", 0.4426, 0.2467, 0.9378], ["Y", 0.182, 0.9625, 0.8851], ["La", 0.7477, 0.6439, 0.8244], ["La", 0.9736, 0.8775, 0.7613], ["N", 0.6933, 0.3831, 0.6105], ["N", 0.0291, 0.0807, 0.6099], ["O", 0.1596, 0.6251, 0.7194], ["N", 0.4841, 0.992, 0.7161], ["O", 0.308, 0.0907, 0.8529], ["O", 0.056, 0.5347, 0.9635], ["Y", 0.728, 0.7848, 0.6927], ["Y", 0.0479, 0.428, 0.6937], ["O", 0.8373, 0.3107, 0.7184], ["O", 0.4262, 0.4561, 0.7922], ["La", 0.4101, 0.7281, 0.8703], ["O", 0.8459, 0.6268, 0.9622], ["O", 0.6478, 0.897, 0.6644], ["O", 0.0928, 0.3961, 0.7769], ["La", 0.3473, 0.5026, 0.9378], ["Y", 0.8382, 0.4329, 0.947], ["La", 0.6189, 0.8869, 0.8038], ["La", 0.9064, 0.2908, 0.8971], ["O", 0.258, 0.2412, 0.6611], ["O", 0.1656, 0.3384, 0.7165], ["O", 0.4521, 0.7239, 0.7711], ["O", 0.7826, 0.1164, 0.7921], ["Y", 0.3856, 0.764, 0.7324], ["N", 0.4317, 0.4046, 0.9055], ["Y", 0.7028, 0.0877, 0.6927], ["La", 0.1408, 0.3249, 0.632], ["O", 0.3456, 0.1575, 0.6095], ["O", 0.7094, 0.4475, 0.7923], ["N", 0.838, 0.6872, 0.7223], ["N", 0.2581, 0.5143, 0.8527], ["O", 0.5726, 0.4101, 0.8495], ["La", 0.1435, 0.9883, 0.6344], ["O", 0.6884, 0.8297, 0.6083], ["O", 0.8013, 0.1638, 0.6097], ["O", 0.5469, 0.5382, 0.9614], ["La", 0.6061, 0.0104, 0.9381], ["N", 0.7676, 0.7852, 0.7854], ["Y", 0.0459, 0.1464, 0.9388], ["La", 0.5138, 0.3538, 0.6356], ["O", 0.4634, 0.4999, 0.6095], ["O", 0.9332, 0.9123, 0.6665], ["La", 0.293, 0.9465, 0.8143], ["O", 0.9487, 0.5299, 0.6701], ["La", 0.383, 0.4591, 0.6934], ["Y", 0.1729, 0.6694, 0.6354], ["O", 0.9655, 0.5274, 0.9082], ["O", 0.3749, 0.7112, 0.9184], ["La", 0.6743, 0.5195, 0.8904], ["O", 0.8122, 0.0038, 0.7149], ["N", 0.3348, 0.8406, 0.9736], ["O", 0.5495, 0.1391, 0.822], ["O", 0.3896, 0.8008, 0.8246], ["La", 0.2516, 0.3018, 0.7636], ["La", 0.1888, 0.7244, 0.9313], ["La", 0.0633, 0.7601, 0.6989], ["O", 0.6479, 0.7847, 0.8436], ["La", 0.0595, 0.1063, 0.6979], ["O", 0.1169, 0.7999, 0.6083], ["La", 0.2547, 0.3135, 0.874], ["Y", 0.2525, 0.5724, 0.8105], ["N", 0.3166, 0.1406, 0.7835], ["Y", 0.8299, 0.0116, 0.6349], ["N", 0.1891, 0.8263, 0.7637], ["O", 0.667, 0.3222, 0.9111], ["O", 0.7087, 0.7375, 0.9086], ["N", 0.3516, 0.7055, 0.6114]]}, "definitions": "The barrier for holes is the channel's valence edge less the insulator's, and that for electrons is the insulator's conduction edge less the channel's. By our own rule, the glass's valence edge passes over one filled level for every 20 anions, which in oxides usually puts it 0.2 to 0.7 eV under the highest, and with nitrogen can put it further. Its conduction edge passes over up to as many empty levels that are spread over fewer than ten atoms.", "run_times": ["r²SCAN and HSE06 on the channel's crystal (4 atoms): 11 s on 16 vCPUs (Intel Xeon).", "melt, quench and vibrations of the glass with PET-MAD, 6 runs (92 atoms): 1,525 to 1,939 s each on 4 vCPUs (AMD EPYC).", "r²SCAN relaxation of the glass in the DFT code, 6 runs (92 atoms): 209 to 1,640 s each on 16 vCPUs (AMD EPYC, Intel Xeon).", "levels of the glass in the DFT code, once with HSE06 and twice with dielectric-dependent PBE0, 6 runs (92 atoms): 271 to 1,135 s each on 16 vCPUs (AMD EPYC, Intel Xeon).", "melt and quench of the insulator on the channel with PET-MAD, 10 runs (275 atoms): 902 to 1,723 s each on 16 vCPUs (AMD EPYC).", "r²SCAN relaxation of the stack in the DFT code, 10 runs (365 atoms): 651 to 1,930 s each on 16 vCPUs (AMD EPYC, Intel Xeon)."]}